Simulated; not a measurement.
{"material": "amorphous SiO₂/largely crystalline HfO₂ with an oxide layer of 50% Al and 50% Tm", "family": "dipole layers between amorphous silica and largely crystalline hafnia", "design": {"dopant": "Tm", "codopant": "Al", "share": 50}, "added_cations_1e14_per_cm2": {"Al": 3.63, "Tm": 3.63}, "method": "Learned potentials made this structure. NEP89 quenched the two films, and PET-MAD relaxed them, and then, with every mass set to 25 u, melted the middle of the stack at 5000 K, held it at 3200 K for 4.5 ps, cooled it to 1400 K in 9 ps and then to 100 K, and relaxed it. r²SCAN in our DFT code at 500 eV (PAW, Γ point, dipole correction) then relaxed it for up to 12 steps, towards 0.12 eV/Å. Atoms tagged 0 stayed where the potentials put them, and those tagged 2 moved as one body. The undoped stacks' and crystalline oxides' values were calculated beforehand in our DFT code, with the same PAW files. A threshold shift is the vacuum step of a blank, which is the same stack with a layer of HfO₂, less this stack's. The learned potential is poor for open 4f shells, so it melted Lu in place of Tm, and only the DFT relaxation tells the two apart. There Tm is trivalent, with its 4f electrons held in the core, so their levels are left out of the gap.", "check_against_measurements": "This method missed its check: for six elements, differences between mean shifts were 0.32 V off, where 0.25 was allowed and predicting no change gives 0.44. That supports a large change's direction, and not its size. The other quantities are unchecked. Measured with Al alone, in other stacks: +40 mV for each 10¹⁴/cm² (Suarez-Segovia et al., IEEE Electron Device Letters), and +0.12 V for 0.56 nm of its oxide (Zheng et al., IEEE Transactions on Electron Devices, 2022). No measured shift was compared for Tm.", "limits": "There is no silicon channel, gate metal or fixed charge, and the layer was put at the interface by hand. The potentials have no explicit long-range electrostatics. PET-MAD's energies favour large dipoles more than r²SCAN's do, so it probably exaggerates differences between layers. The slab's free faces can set its gap. The melt's height is fixed by an assumed volume for each oxide, which the added thickness mostly repeats.", "note": "This is one small glass. Its step scatters from glass to glass by 0.6 to 1.2 V, depending on the layer, so only the mean of many is a prediction. A state's shares are as our DFT code divides it among the atoms, and another division would give other shares.", "caution": "Some of these results are doubtful; see the notes after them.", "zero_of_the_shifts": "The blank only adds HfO₂ to HfO₂, which should shift nothing, yet its vacuum step lies 0.26 ± 0.05 V from that of the stack with no layer, for an unknown cause. So the zero of these shifts is unsure by about that much, and those from the blank were mostly more negative than the measured ones. This layer's mean shift is negative from the blank and positive from the stack with no layer, so the calculation doesn't show which way it moves a threshold.", "threshold_shift_of_all_cells_V": {"mean": -0.088, "standard_error": 0.086, "cells": 127, "mean_from_the_stack_with_no_layer": 0.173}, "r2SCAN": {"vacuum_step_hafnia_less_silica_eV": -1.116, "slab_gap_eV": 3.953, "highest_filled_state_shares": {"O": 0.96, "Si": 0.0, "Hf": 0.04, "Al": 0.0, "Tm": 0.0}, "lowest_empty_state_shares": {"O": 0.42, "Si": 0.01, "Hf": 0.56, "Al": 0.01, "Tm": 0.01}, "threshold_shift_V": -0.51, "largest_force_left_eV_per_angstrom": 0.11, "dopants": {"Al": {"effective_coordination_number": 4.07, "oxygen_bond_angstrom": 1.791, "share_of_its_oxygens_on_Si": 0.38, "share_of_its_oxygens_on_Hf": 0.62}, "Tm": {"effective_coordination_number": 4.6, "oxygen_bond_angstrom": 2.17, "share_of_its_oxygens_on_Si": 0.59, "share_of_its_oxygens_on_Hf": 0.53}}, "Si_O_Si_bridges": 39, "oxygens_on_one_Si": 18, "O_O_bonds": 0}, "structure_from_the_learned_potentials": {"cell_angstrom": [10.5, 10.5, 29.0], "elements": "O Si O O O O O O O O O O O Si Si Si O O Si Si O O O O Si Si O Si Si O Si O Si O O O O Si O Si Si O O O Si O O O O O Si O O O O O O O Si O Si O Si O O Si Si Si Si O O O O Hf O O O Hf O O O Hf O O Hf O O Hf Hf O O Hf O O O O Hf O O O O Hf Hf O Hf O Hf Hf O Hf O O O Hf O O Hf O O Hf O O O Hf Hf O Hf O O O O Hf Hf O O Hf O O O O O Hf O O O O O Al Al O O Al O Al O O Tm Tm O Tm O Tm O O", "tags": "10011000111011110011001000001110011011000111110101101001111000011100110012112122211122112221111112212122222121121222112122112111221221122111222111111111111111111111", "positions_angstrom": [[7.998, 10.411, 11.471], [8.002, 7.991, 6.117], [7.133, 3.147, 7.488], [7.752, 6.697, 9.599], [8.937, 8.202, 12.769], [8.863, 3.274, 5.58], [6.727, 7.056, 5.73], [1.797, 2.548, 8.567], [2.487, 8.318, 9.455], [3.661, 9.933, 12.481], [2.908, 6.356, 11.082], [3.029, 1.208, 6.653], [0.042, 10.006, 11.961], [2.446, 6.391, 12.631], [6.764, 3.733, 15.126], [2.769, 2.134, 13.499], [7.755, 9.486, 5.455], [6.931, 1.698, 5.231], [4.581, 6.963, 14.725], [0.11, 1.116, 12.048], [6.109, 5.636, 7.863], [7.339, 0.576, 7.592], [0.041, 1.664, 10.504], [2.779, 5.827, 8.469], [5.842, 5.8, 6.276], [6.678, 1.872, 8.358], [9.803, 2.257, 8.036], [6.895, 0.259, 6.033], [3.99, 0.566, 11.465], [1.044, 9.584, 15.14], [6.273, 9.354, 14.968], [10.271, 7.116, 8.248], [10.006, 3.238, 6.717], [2.973, 0.476, 10.226], [3.882, 6.144, 13.494], [5.298, 10.439, 6.035], [5.996, 4.904, 10.47], [6.901, 0.999, 11.059], [10.113, 4.796, 7.163], [2.876, 5.554, 6.869], [8.895, 7.682, 8.907], [7.275, 1.951, 9.827], [5.377, 3.031, 15.617], [5.457, 0.385, 10.817], [9.151, 9.216, 11.577], [6.595, 4.456, 13.717], [8.03, 8.326, 7.702], [3.353, 1.09, 14.579], [1.516, 6.285, 6.284], [1.849, 7.764, 13.265], [2.678, 9.869, 9.07], [4.183, 9.732, 8.201], [1.494, 1.541, 12.731], [0.881, 2.665, 6.068], [4.234, 6.1, 6.145], [9.337, 8.688, 10.072], [9.49, 1.593, 13.143], [1.433, 5.182, 12.854], [3.305, 6.904, 9.609], [3.01, 3.944, 6.676], [10.464, 6.344, 6.824], [6.355, 4.455, 5.461], [4.367, 0.51, 7.239], [5.358, 8.276, 14.094], [1.204, 0.049, 8.584], [6.229, 6.094, 9.408], [2.219, 2.569, 6.987], [7.271, 3.165, 5.875], [0.544, 1.567, 8.951], [4.925, 7.114, 9.577], [9.401, 7.14, 5.818], [5.075, 1.674, 8.141], [4.139, 5.712, 18.198], [9.234, 10.046, 23.341], [4.04, 7.556, 20.103], [7.47, 9.842, 19.012], [5.734, 8.583, 21.947], [9.163, 0.808, 19.534], [2.234, 0.806, 21.761], [2.234, 3.331, 21.949], [7.484, 0.84, 23.717], [4.279, 1.522, 16.398], [4.73, 10.046, 19.221], [8.39, 4.369, 19.701], [7.483, 7.464, 22.237], [3.982, 6.09, 23.708], [10.431, 5.044, 18.156], [4.115, 3.672, 18.693], [2.234, 10.048, 23.342], [3.985, 8.898, 23.768], [9.232, 0.8, 21.758], [5.979, 8.582, 19.787], [7.232, 1.843, 20.042], [6.118, 4.183, 18.457], [9.29, 10.223, 16.336], [10.02, 9.678, 18.751], [8.423, 8.791, 17.418], [3.984, 0.84, 23.712], [2.234, 8.581, 21.95], [5.752, 7.872, 17.937], [5.734, 6.057, 21.756], [0.943, 3.16, 18.224], [3.984, 2.215, 22.242], [9.234, 3.326, 21.952], [5.734, 4.8, 23.338], [7.481, 3.65, 23.767], [3.982, 7.467, 22.239], [9.513, 5.617, 16.5], [7.483, 8.898, 23.764], [3.9, 8.828, 17.573], [4.185, 2.319, 20.167], [0.485, 3.647, 23.767], [7.567, 7.366, 20.166], [5.735, 10.049, 23.341], [9.235, 8.577, 21.949], [0.481, 6.088, 23.717], [9.167, 6.085, 19.681], [2.239, 4.406, 19.291], [9.237, 6.05, 21.756], [2.402, 6.491, 19.495], [2.228, 6.055, 21.758], [3.984, 3.65, 23.767], [0.218, 2.149, 19.853], [0.859, 9.777, 17.132], [0.483, 7.461, 22.242], [8.143, 6.612, 17.837], [6.112, 5.919, 17.445], [10.446, 5.902, 14.768], [0.484, 8.897, 23.769], [7.483, 6.091, 23.709], [8.687, 2.174, 17.955], [2.233, 4.799, 23.34], [7.483, 2.213, 22.243], [0.506, 6.974, 20.074], [5.368, 1.817, 18.04], [0.484, 2.212, 22.241], [5.734, 3.332, 21.947], [0.682, 1.309, 17.32], [0.152, 3.712, 15.932], [2.129, 8.121, 18.126], [5.736, 0.806, 21.76], [9.234, 4.798, 23.341], [0.482, 0.838, 23.713], [10.033, 7.707, 16.585], [2.878, 10.41, 17.0], [3.556, 7.763, 15.746], [2.433, 3.436, 14.336], [1.007, 4.486, 14.427], [5.468, 1.137, 19.719], [6.791, 2.085, 12.276], [5.17, 10.06, 16.004], [7.502, 3.172, 18.85], [2.908, 2.797, 17.358], [7.787, 1.379, 13.547], [3.912, 2.145, 12.226], [6.973, 10.462, 14.077], [9.542, 1.783, 16.012], [2.99, 9.431, 14.333], [7.79, 2.448, 14.943], [10.41, 7.997, 14.253], [7.618, 4.665, 16.23], [5.503, 3.893, 12.132], [7.305, 8.462, 15.812], [5.456, 5.984, 15.615]]}, "structure_after_r2SCAN": {"cell_angstrom": [10.5, 10.5, 29.0], "elements": "O Si O O O O O O O O O O O Si Si Si O O Si Si O O O O Si Si O Si Si O Si O Si O O O O Si O Si Si O O O Si O O O O O Si O O O O O O O Si O Si O Si O O Si Si Si Si O O O O Hf O O O Hf O O O Hf O O Hf O O Hf Hf O O Hf O O O O Hf O O O O Hf Hf O Hf O Hf Hf O Hf O O O Hf O O Hf O O Hf O O O Hf Hf O Hf O O O O Hf Hf O O Hf O O O O O Hf O O O O O Al Al O O Al O Al O O Tm Tm O Tm O Tm O O", "tags": "10011000111011110011001000001110011011000111110101101001111000011100110012112122211122112221111112212122222121121222112122112111221221122111222111111111111111111111", "positions_angstrom": [[8.206, 10.432, 11.507], [8.002, 7.991, 6.117], [7.133, 3.147, 7.488], [7.777, 6.682, 9.598], [9.182, 8.163, 12.757], [8.863, 3.274, 5.58], [6.727, 7.056, 5.73], [1.797, 2.548, 8.567], [2.536, 8.292, 9.489], [3.923, 9.768, 12.506], [3.043, 6.282, 11.064], [3.029, 1.208, 6.653], [0.274, 9.943, 11.84], [2.677, 6.199, 12.624], [7.056, 3.474, 15.104], [3.008, 1.977, 13.525], [7.755, 9.486, 5.455], [6.931, 1.698, 5.231], [4.886, 6.668, 14.692], [0.318, 1.044, 12.045], [6.109, 5.636, 7.863], [7.339, 0.576, 7.592], [0.138, 1.691, 10.545], [2.779, 5.827, 8.469], [5.842, 5.8, 6.276], [6.678, 1.872, 8.358], [9.803, 2.257, 8.036], [6.895, 0.259, 6.033], [4.183, 0.412, 11.482], [1.338, 9.374, 15.151], [6.593, 9.05, 14.91], [10.271, 7.116, 8.248], [10.006, 3.238, 6.717], [3.082, 0.39, 10.31], [4.163, 5.874, 13.43], [5.298, 10.439, 6.035], [6.046, 4.867, 10.483], [7.036, 0.946, 11.05], [10.113, 4.796, 7.163], [2.876, 5.554, 6.869], [8.895, 7.682, 8.907], [7.302, 1.945, 9.823], [5.648, 2.813, 15.61], [5.632, 0.245, 10.783], [9.34, 9.189, 11.567], [6.926, 4.25, 13.712], [8.03, 8.326, 7.702], [3.535, 0.906, 14.608], [1.516, 6.285, 6.284], [2.116, 7.547, 13.333], [2.716, 9.848, 9.115], [4.183, 9.732, 8.201], [1.692, 1.476, 12.75], [0.881, 2.665, 6.068], [4.234, 6.1, 6.145], [9.362, 8.694, 10.046], [9.722, 1.406, 13.206], [1.679, 4.966, 12.782], [3.361, 6.88, 9.603], [3.01, 3.944, 6.676], [10.464, 6.344, 6.824], [6.355, 4.455, 5.461], [4.367, 0.51, 7.239], [5.705, 7.945, 14.042], [1.25, 0.052, 8.651], [6.26, 6.063, 9.418], [2.219, 2.569, 6.987], [7.271, 3.165, 5.875], [0.558, 1.571, 8.966], [4.976, 7.101, 9.564], [9.401, 7.14, 5.818], [5.075, 1.674, 8.141], [4.518, 5.361, 18.205], [9.676, 9.669, 23.343], [4.471, 7.199, 20.11], [7.84, 9.547, 19.043], [6.176, 8.205, 21.95], [9.556, 0.49, 19.525], [2.676, 0.428, 21.763], [2.677, 2.953, 21.951], [7.927, 0.462, 23.719], [4.606, 1.237, 16.372], [5.128, 9.701, 19.206], [8.823, 4.045, 19.727], [7.926, 7.087, 22.239], [4.425, 5.713, 23.711], [10.823, 4.705, 18.099], [4.508, 3.312, 18.7], [2.677, 9.67, 23.344], [4.428, 8.521, 23.771], [9.674, 0.422, 21.76], [6.365, 8.234, 19.804], [7.642, 1.52, 20.021], [6.518, 3.849, 18.459], [9.601, 9.925, 16.362], [10.387, 9.36, 18.76], [8.744, 8.475, 17.419], [4.427, 0.463, 23.714], [2.677, 8.203, 21.952], [6.146, 7.547, 17.935], [6.177, 5.679, 21.758], [1.306, 2.823, 18.272], [4.426, 1.838, 22.244], [9.676, 2.948, 21.955], [6.177, 4.422, 23.34], [7.923, 3.272, 23.769], [4.425, 7.089, 22.241], [9.856, 5.302, 16.466], [7.925, 8.521, 23.766], [4.272, 8.514, 17.566], [4.636, 1.962, 20.164], [0.928, 3.27, 23.769], [7.992, 7.05, 20.155], [6.177, 9.671, 23.343], [9.678, 8.2, 21.951], [0.924, 5.711, 23.719], [9.578, 5.767, 19.668], [2.634, 4.046, 19.313], [9.68, 5.672, 21.758], [2.827, 6.135, 19.502], [2.671, 5.677, 21.761], [4.427, 3.272, 23.769], [0.645, 1.795, 19.88], [1.202, 9.482, 17.144], [0.926, 7.083, 22.245], [8.514, 6.273, 17.821], [6.461, 5.59, 17.424], [10.74, 5.713, 14.733], [0.927, 8.519, 23.771], [7.926, 5.714, 23.711], [9.115, 1.91, 17.954], [2.676, 4.421, 23.342], [7.925, 1.835, 22.245], [0.929, 6.605, 20.074], [5.732, 1.469, 17.991], [0.927, 1.835, 22.243], [6.176, 2.955, 21.949], [1.016, 1.021, 17.29], [0.394, 3.457, 15.762], [2.54, 7.775, 18.141], [6.179, 0.429, 21.762], [9.677, 4.42, 23.343], [0.924, 0.46, 23.715], [10.379, 7.44, 16.604], [3.228, 10.082, 16.987], [3.877, 7.474, 15.713], [2.766, 3.323, 14.324], [1.267, 4.282, 14.352], [5.902, 0.78, 19.667], [6.926, 1.956, 12.321], [5.445, 9.751, 15.9], [7.924, 2.878, 18.868], [3.26, 2.454, 17.38], [7.994, 1.15, 13.49], [4.133, 1.97, 12.256], [7.262, 10.192, 14.041], [9.872, 1.482, 15.922], [3.308, 9.211, 14.38], [8.025, 2.154, 14.951], [10.635, 7.83, 14.285], [7.931, 4.397, 16.194], [5.626, 3.862, 12.212], [7.638, 8.192, 15.785], [5.737, 5.688, 15.608]]}, "notes_on_the_results": {"known_limit": "Where our DFT code holds a lanthanide's 4f shell in the core, it uses pslibrary's PAW files with an added f projector. That projector was set by agreement with VASP, so a repeat in VASP isn't wholly independent. "}, "run_times": ["melt and quench of 2 cells with the learned potential PET-MAD, 64 runs (164 atoms): 3,037 to 5,929 s each on 4 vCPUs (AMD EPYC, Intel Xeon).", "r²SCAN relaxation in our DFT code, 127 runs (164 atoms): 94 to 840 s each on 16 vCPUs (AMD EPYC, Intel Xeon).", "HSE06 single point in our DFT code, 4 runs (164 atoms): 530 to 1,198 s each on 16 vCPUs (AMD EPYC, Intel Xeon)."]}